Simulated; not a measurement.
{"formula": "SmPO4", "space_group": "P2_1/c", "property": "the electronic and static permittivities, Born charges and optical vibrations at Γ", "method": {"name": "the dielectric response, starting from the crystal as relaxed in revPBE+D3", "program": "our DFT code", "run_in": "revPBE+D3", "as_run": ["Our DFT code calculated the response to a field and the vibrations at Γ by perturbation theory in revPBE+D3, for the relaxed crystal."], "by_quantity": ["birefringence: revPBE+D3, of the electrons alone, at long wavelengths; in size", "refractive index: revPBE+D3, of the electrons alone, at long wavelengths"], "in_general": "Perturbation theory gives the electronic permittivity and, except in most magnets, the Born charges. Where it can't take the ground state's functional, another stands in. Harmonic vibrations give the ions' part. Against measurements, r²SCAN's electronic permittivity was typically 5% off (HSE06's 2%), at worst 31% high or 66% low, and the top frequency 3%. Across 120 crystals, r²SCAN's static permittivity was typically 4% off below 20, and 21% above. Our DFT code gives the electrons' response and force constants. A repeat uses VASP. Our own scripts take slopes where runs give only forces or Berry phases, impose symmetry and sum rules, find the modes, and apply Gonze and Lee's formulas.", "caveats": ["Our PAW files hold the 4f electrons of Sm in the core, as those of a trivalent ion, so its 4f moments and levels are left out unless a method treats that shell by name."]}, "notes": ["Our DFT code calculated the response to a field and the vibrations at Γ by perturbation theory in revPBE+D3, for the relaxed crystal."], "structure": {"cell": {"a": 6.374, "b": 6.914, "c": 8.078, "beta": 126.18}, "sites": [["Sm", "4e", 0.1841, 0.1557, 0.2816], ["P", "4e", 0.3119, 0.6612, 0.1983], ["O", "4e", 0.1199, 0.6639, 0.6171], ["O", "4e", 0.1877, 0.503, 0.251], ["O", "4e", 0.3412, 0.6022, 0.0274], ["O", "4e", 0.4059, 0.2096, 0.1201]], "relaxed_in": "revPBE+D3", "starting_structure": "a measured one from the Crystallography Open Database"}, "values": {"electronic_permittivity": 3.5, "static_permittivity": 11.9, "refractive_index": 1.872, "birefringence": 0.074, "lowest_optical_vibration_at_Γ_in_cm⁻¹": 83, "highest_vibration_at_Γ_without_the_longitudinal_shift_in_cm⁻¹": 1069, "highest_vibration_at_Γ_with_the_longitudinal_shift_in_cm⁻¹": 1145}, "notes_on_the_results": {"notes": ["Electronic permittivity ε∞, with the ions held: 3.41 along b, and from 3.41 to 3.69 in the plane of a and c, with a mean of 3.50. Well below the gap and above the vibrations, the mean gives a refractive index of 1.872, and the birefringence is 0.074.", "Born charges in e, as means over directions: Sm +4.12, P +3.56 (principal values +3.22, +3.35 and +4.11), O1 −1.95 (principal values −2.60, −1.77 and −1.48), O2 −1.93 (principal values −2.85, −1.90 and −1.04), O3 −1.92 (principal values −2.73, −1.83 and −1.21), O4 −1.88 (principal values −2.67, −1.95 and −1.02).", "Static permittivity, with the ions free and the cell held: 10.4 along b, and from 11.0 to 14.2 in the plane of a and c, with a mean of 11.9. Of the 8.36 that the ions add to the mean, 1.33 comes from the vibration at 180 cm⁻¹ (kinetic energy 61% O and 29% Sm), 1.29 from that at 200 cm⁻¹ (64% O and 30% Sm) and 1.23 from that at 162 cm⁻¹ (64% O and 27% Sm). The lowest vibration that adds 0.1 or more is at 90 cm⁻¹ (85% Sm and 11% O), and adds 0.12. The polar vibrations' mean frequency, weighted by what each adds and taken over inverse squares, is 174 cm⁻¹.", "Optical vibrations at Γ, without the longitudinal shift, run from 83 to 1069 cm⁻¹, and number 69. The lowest one's kinetic energy is 74% Sm and 22% O, and the highest one's 59% O and 41% P. With the field that a long polar wave brings, the highest frequency in any direction is 1145 cm⁻¹."]}, "run_times": {"this_calculation": ["Our DFT code, revPBE+D3 DFPT Γ-point phonons, permittivity and Born charges with their ground state (24 atoms, 36 k-points): 2.8 min on 16 vCPUs (AMD EPYC)."]}}